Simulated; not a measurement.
{"formula": "Ca5MgBr12", "space_group": "C2/m", "property": "spin–orbit splittings at the band edges", "method": {"name": "r²SCAN with spin–orbit coupling", "program": "dft", "known_error": "In our tests on 11 semiconductors with no atom heavier than tellurium, r²SCAN's split-off energies were typically 5% under the measured ones (in Carrier and Wei, arXiv:cond-mat/0403409), while its gaps are usually too narrow, and its spin splittings have had only one test against measurement (Sakano et al., arXiv:1205.3005)."}, "notes": ["The bands, and so the gap, were made self-consistent with spin–orbit coupling, with no atom moved.", "The crystal has an inversion, which with time reversal keeps every level twofold, so no band's spins are split.", "Coordinates of k are in the reciprocal axes of the conventional cell.", "The remaining notes are on the crystal's structure and ground state.", "The gap of a halide in r²SCAN+rVV10 is typically 25 to 35% too narrow, by our tests."], "structure": {"cell": {"a": 7.199, "b": 12.469, "c": 12.741, "beta": 100.85}, "sites": [["Ca", "2a", 0, 0, 0], ["Ca", "4g", 0, 0.3332, 0], ["Ca", "4h", 0, 0.1667, 0.5], ["Mg", "2d", 0, 0.5, 0.5], ["Br", "4i", 0.2279, 0, 0.6207], ["Br", "4i", 0.3751, 0, 0.1261], ["Br", "8j", 0.1964, 0.3438, 0.6207], ["Br", "8j", 0.124, 0.1668, 0.8722]], "relaxed_in": "r²SCAN+rVV10", "starting_structure": "a calculated one from the Alexandria database"}, "values": {"r²SCAN_gap_without_the_coupling_eV": 4.95, "r²SCAN_gap_with_the_coupling_eV": 4.85, "valence_top_at": "Γ", "conduction_bottom_at": "zone-boundary point k = (0, 1, 0)", "valence_spin_splitting_meV": 0, "valence_spin_splitting_coefficient_α_eV_Å": 0, "conduction_spin_splitting_meV": 0, "conduction_spin_splitting_coefficient_α_eV_Å": 0}, "ground_state": {"method": "r²SCAN+rVV10", "program": "dft", "energy_above_hull_meV_per_atom": 8, "magnetic_order": "none"}, "notes_on_the_results": {"notes": ["Without the coupling, neither edge is a threefold level that lies clear of the other bands, so no split-off energy is given."]}, "run_times": {"this_property": ["r²SCAN single point (18 atoms, 24 k-points): 14 s on 4 vCPUs (Intel Xeon).", "r²SCAN single point (18 atoms, 75 k-points): 5 s on 16 vCPUs (AMD EPYC).", "r²SCAN single point with band energies, 2 runs (18 atoms, 24 k-points): 4 s (bands at 19 k-points) and 41 s (bands at 56 k-points) on 16 vCPUs.", "r²SCAN+SOC single point with band energies (18 atoms, 24 k-points, with a search for the band edges over many further k-points): 15 s on 16 vCPUs (AMD EPYC).", "Together these used 18 vCPU-minutes."]}}